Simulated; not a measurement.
{"formula": "TiOS", "space_group": "P2_1/m", "property": "one free layer's structure and bands, and the energy to peel it off the crystal", "method": {"name": "r²SCAN+rVV10, with HSE06 for the gap that is marked so", "program": "dft", "known_error": "In our tests its exfoliation energies lay within the wide scatter of measurements for three crystals and 35% under the one measurement for a fourth, the gaps of 11 monolayers were on average a fifth narrower than tunnelling spectra give on a substrate (which itself narrows them), and the ionisation energies of three dichalcogenides were within 0.15 eV of the usual values on a substrate, so that with the narrow gaps their affinities came out 0.4 to 0.6 eV too large, while wide-gap BN's ionisation energy was 1.5 eV too small. Those tests were all without HSE06."}, "notes": ["The layer's values leave out spin–orbit coupling.", "The shortest contact between the crystal's layers is O–S.", "The layer was relaxed with about 14 Å of vacuum between its images, keeping its symmetry, and wasn't tested for distortions or unstable vibrations. Its cell is converged to about 0.3% by its stress, with any steps made between relaxations in fixed cells.", "The space group and the ground state are the bulk crystal's, as are the sizes of the errors in the later notes, though their warnings about the method hold for the layer too."], "caution": "Some of these results are doubtful; see the notes after them.", "structure": {"free_layer": {"layer_group_in_its_standard_setting": "p2_1/m11", "cell": {"a": 3.214, "b": 5.49, "gamma": 90.0}, "columns": ["element", "x", "y", "height_Å"], "atoms": [["Ti", 0.25, 0.7687, -0.059], ["Ti", 0.75, 0.2313, 0.059], ["O", 0.75, 0.9042, -0.84], ["O", 0.25, 0.0958, 0.84], ["S", 0.25, 0.4216, -1.482], ["S", 0.75, 0.5784, 1.482]], "relaxed_in": "r²SCAN+rVV10"}, "bulk_crystal": {"cell": {"a": 5.49, "b": 3.214, "c": 5.987, "beta": 110.87}, "sites": [["Ti", "2e", 0.2351, 0.25, 0.0095], ["O", "2e", 0.8459, 0.25, 0.8512], ["S", "2e", 0.6808, 0.25, 0.2657]], "relaxed_in": "r²SCAN+rVV10", "starting_structure": "a calculated one from the Alexandria database"}}, "values": {"exfoliation_energy_meV_per_Å2": 16.3, "exfoliation_energy_meV_per_atom": 48, "exfoliation_energy_from_a_better_stacking_meV_per_Å2": 18.5, "layer_band_gap_eV": 0.92, "layer_gap_is_direct": true, "layer_valence_top_at": "Γ", "layer_conduction_bottom_at": "Γ", "layer_band_gap_hse06_eV": 1.59, "layer_ionisation_energy_eV": 6.33, "layer_electron_affinity_eV": 5.41, "layer_magnetic_order": "none", "layer_thickness_between_outermost_nuclei_Å": 2.96, "layer_strain_when_freed_percent": 0.0, "layer_spacing_in_the_crystal_Å": 5.59, "shortest_contact_between_layers_Å": 3.29}, "ground_state": {"method": "r²SCAN+rVV10", "program": "dft", "energy_above_hull_meV_per_atom": 101, "magnetic_order": "none"}, "notes_on_the_results": {"notes": ["By an estimate from runs of rigid layers, the crystal would gain 2.2 meV/Å² by sliding its layers to another stacking.", "Where the edges lie is less sure than the gap, since other valleys may come close.", "In HSE06, by the DFT code, at the same positions and without spin–orbit coupling, the layer's gap is 1.59 eV, direct or nearly so. The crystal's gap in HSE06 is 1.54 eV.", "The remaining notes are on the crystal's structure and ground state.", "Another structure of this formula, one built by analogy with a form of HfOS, in space group P2_13, lies 20 meV per atom below the crystal.", "At its size, the gap in r²SCAN+rVV10 is typically 20 to 40% too narrow, by our tests, and can be under half the real one."]}, "run_times": {"this_property": ["r²SCAN+rVV10 single point, 21 runs (6 atoms): from 8 s (60 k-points, cell with vacuum) to 18 s (420 k-points) on 4 vCPUs (AMD EPYC), summing to 4.6 min.", "r²SCAN+rVV10 single point, 9 runs (6 atoms, 420 k-points): 6 to 8 s each on 16 vCPUs (AMD EPYC), summing to 63 s.", "r²SCAN+rVV10 relaxation in a fixed cell, 3 runs (6 atoms, 60 k-points, cell with vacuum): from 7 s (5 steps) to 8 s (4 steps) on 16 vCPUs (AMD EPYC), summing to 22 s.", "r²SCAN+rVV10 single point with band energies (6 atoms, 60 k-points, bands at 124 k-points, cell with vacuum): 6 s on 16 vCPUs (AMD EPYC).", "r²SCAN+rVV10 single point with band energies (6 atoms, 60 k-points, bands at 25 k-points, cell with vacuum): 10 s on 4 vCPUs (AMD EPYC).", "HSE06 single point with band energies, 2 runs (6 atoms): 12 s (150 k-points, bands at 2 k-points) and 14 s (70 k-points, bands at 3 k-points) on 16 vCPUs (AMD EPYC).", "Together these used 50 vCPU-minutes."]}}